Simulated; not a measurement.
{"formula": "MnF2", "space_group": "P4_2/mnm", "property": "the electronic and static permittivities, Born charges and optical vibrations at Γ", "method": {"name": "the dielectric response, starting from the crystal as relaxed in r²SCANh", "program": "our DFT code", "run_in": "r²SCAN, with HSE06's ε∞", "as_run": ["A magnet's response isn't set up here in r²SCANh, so the crystal was relaxed again in r²SCAN. Its cell is then 0.2% larger, and its gap on the k-mesh is 3.00 eV."], "in_general": "Perturbation theory gives the electronic permittivity and, except in most magnets, the Born charges. Where it can't take the ground state's functional, another stands in. Harmonic vibrations give the ions' part. Against measurements, r²SCAN's electronic permittivity was typically 5% off (HSE06's 2%), at worst 31% high or 66% low, and the top frequency 3%. Across 120 crystals, r²SCAN's static permittivity was typically 4% off below 20, and 21% above. Our DFT code gives the electrons' response and force constants. A repeat uses VASP. Our own scripts take slopes where runs give only forces or Berry phases, impose symmetry and sum rules, find the modes, and apply Gonze and Lee's formulas.", "caveats": ["Our DFT code calculated the vibrations at Γ and the Born charges in r²SCAN, from the forces and the Berry phases with atoms moved, for the relaxed crystal, in its magnetic order. Perturbation theory here doesn't take that functional with spin, so the electronic permittivity is HSE06's, on the same structure. In our tests HSE06's electronic permittivity was 5% below the measured one in MnO, and 7 to 25% below PBEsol+U's in four oxides."]}, "notes": ["A magnet's response isn't set up here in r²SCANh, so the crystal was relaxed again in r²SCAN. Its cell is then 0.2% larger, and its gap on the k-mesh is 3.00 eV.", "Our DFT code calculated the vibrations at Γ and the Born charges in r²SCAN, from the forces and the Berry phases with atoms moved, for the relaxed crystal, in its magnetic order. Perturbation theory here doesn't take that functional with spin, so the electronic permittivity is HSE06's, on the same structure. In our tests HSE06's electronic permittivity was 5% below the measured one in MnO, and 7 to 25% below PBEsol+U's in four oxides."], "structure": {"cell": {"a": 4.862, "c": 3.293}, "sites": [["Mn", "2a", 0, 0, 0], ["F", "4f", 0.3042, 0.3042, 0]], "relaxed_in": "r²SCANh", "starting_structure": "a measured one from the Crystallography Open Database"}, "values": {"electronic_permittivity": "2.29 (in HSE06, on the structure from r²SCAN)", "static_permittivity": 7.6, "refractive_index": "1.513 (in HSE06, on the structure from r²SCAN)", "birefringence": "0.026 (in HSE06, on the structure from r²SCAN)", "lowest_optical_vibration_at_Γ_in_cm⁻¹": "50 (in r²SCAN)", "highest_vibration_at_Γ_without_the_longitudinal_shift_in_cm⁻¹": "476 (in r²SCAN)", "highest_vibration_at_Γ_with_the_longitudinal_shift_in_cm⁻¹": 505}, "notes_on_the_results": {"notes": ["Electronic permittivity ε∞, with the ions held: 2.26 in the plane of a and b and 2.34 along c, with a mean of 2.29. Well below the gap and above the vibrations, the mean gives a refractive index of 1.513, and the birefringence is 0.026, with the higher index for a field along c.", "Born charges in e, as means over directions: Mn +2.38 (principal values +2.11, +2.47 and +2.56), F −1.19 (principal values −1.60, −1.28 and −0.70).", "Static permittivity, with the ions free and the cell held: 7.86 in the plane of a and b and 7.07 along c, with a mean of 7.60. Of the 5.31 that the ions add to the mean, 2.52 comes from the vibration at 151 cm⁻¹ (kinetic energy 75% F and 25% Mn), 1.58 from that at 279 cm⁻¹ (59% F and 41% Mn) and 1.18 from that at 362 cm⁻¹ (82% F and 18% Mn). The polar vibrations' mean frequency, weighted by what each adds and taken over inverse squares, is 195 cm⁻¹.", "Optical vibrations at Γ, without the longitudinal shift, in cm⁻¹: 50, 116, 151* (×2), 218, 232 (×2), 256* (×2), 279*, 321, 328, 362* (×2), 476. Those marked * are infrared-active. The lowest one's kinetic energy is 100% F, and the highest one's 100% F. With the field that a long polar wave brings, the highest frequency in any direction is 505 cm⁻¹, and that vibration's kinetic energy is 69% F and 31% Mn.", "For comparison, the crystal was relaxed again and calculated wholly in PBEsol, with a U of 3.9 eV on Mn. Its volume there is 1.9% larger. That gives a mean electronic permittivity of 2.48 and a static one of 7.83, with the lowest vibration at 53 cm⁻¹."]}, "run_times": {"this_calculation": ["Our DFT code, r²SCAN single point, 2 runs (6 atoms, spin-polarised): 5 s (175 k-points) and 11 s (504 k-points) on 4 vCPUs (AMD EPYC).", "Our DFT code, r²SCAN relaxation (6 atoms, 175 k-points, spin-polarised, 4 steps): 13 s on 4 vCPUs (AMD EPYC).", "Our DFT code, r²SCAN single point with band energies, 2 runs (6 atoms, 504 k-points, spin-polarised): 13 s (bands at 35 k-points) and 17 s (bands at 141 k-points) on 4 vCPUs (AMD EPYC).", "Our DFT code, r²SCAN finite-difference Γ-point phonons with their ground state (6 atoms, 175 k-points, spin-polarised): 64 s on 16 vCPUs (Intel Xeon).", "Our DFT code, r²SCAN single point with Berry-phase polarisation, 6 runs (6 atoms, 175 k-points, spin-polarised): 19 to 31 s each on 4 vCPUs (AMD EPYC), summing to 2.5 min.", "Our DFT code, HSE06 single point (6 atoms, 45 k-points, spin-polarised): 14 s on 16 vCPUs (Intel Xeon).", "Our DFT code, HSE06 DFPT permittivity and Born charges with their ground state (6 atoms, 45 k-points, 96-point k-mesh for the field's response in a reduced basis, 36-point k-mesh for the exact exchange in that response, spin-polarised): 16 min on 16 vCPUs (Intel Xeon).", "Our DFT code, PBEsol+U single point, 2 runs (6 atoms, spin-polarised): 4 s (175 k-points) and 16 s (448 k-points) on 4 vCPUs (AMD EPYC).", "Our DFT code, PBEsol+U relaxation (6 atoms, 175 k-points, spin-polarised, 6 steps): 13 s on 4 vCPUs (AMD EPYC).", "Our DFT code, PBEsol+U single point with band energies, 2 runs (6 atoms, 448 k-points, spin-polarised): 6 s (bands at 39 k-points) and 8 s (bands at 141 k-points) on 4 vCPUs (AMD EPYC).", "Our DFT code, PBEsol+U DFPT Γ-point phonons, permittivity and Born charges with their ground state (6 atoms, 175 k-points, spin-polarised): 32 s on 16 vCPUs (AMD EPYC).", "Together these used 5.1 vCPU-hours."]}}